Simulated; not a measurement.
{"film": "amorphous In–Ga–Zn oxide (In:Ga:Zn = 4:1:1)", "defect": "one added H", "method": "Plane-wave PAW DFT in VASP 6.6.1, with the potentials In_d, Ga_d_GW, Zn, O and H, at 450 eV, in a periodic amorphous cell of about 72 metal atoms, made self-consistent at the one k-point (¼, ¼, ¼). Each run begins with a rough one in PBEsol, which in a charged cell gives a BRMIX warning, as it starts from neutral atoms. Every run is a single point at a structure that r²SCAN relaxed in our DFT code, in a cell that a learned potential had quenched. A defect's structure is a minimum from a search about one site. It needn't be the lowest there, nor its charge the stable one. The cell has one defect for about 100 O, and a uniform background cancels any charge. Its O are matched to the perfect film's by the least movement, which also names any vacant site, and a distance from the defect is from the nearest of that site and its H. r²SCAN and LAK are meta-GGAs, and HSE06 is a screened hybrid. A shift is a core electron's binding energy, as XPS sees it, less its element's mean in the perfect cell. An initial-state shift has no hole, and is that of the depth of r²SCAN's 1s level, for the metals too. A shift with the hole comes from the cost in total energy of taking an electron from one atom's O 1s, In 3d, Ga 2p or Zn 2p shell and out of the cell, while the valence electrons relax, without spin, and the atoms and the other core electrons are held. That cost less the 1s level's depth is set against its mean over eight O, or two atoms of that metal, drawn at random from the perfect cell, and the difference is added to the initial-state shift. A defect's cell is aligned with the perfect one on the levels of the half of the atoms that lie furthest from the defect. The atoms described are any hydroxyl's O, the nearest metal to any H on metal and, where electrons are trapped, the nearby metal or pair of metals whose spheres gain most s electrons in r²SCAN. Beside an H, those must also match the metals that hold the electrons in our DFT code. If that leaves no O or no metal, the most changed one is added, which is that within 4 Å whose 1s level the defect moves most, up or down. In, Ga and Zn count as bonded to O within 2.65, 2.35 and 2.5 Å, and to H within 2.45, 2.2 and 2.25, and H to O within 1.3.", "film's_making": "The film is modelled by 7 cubic, periodic and stoichiometric cells of 174 atoms, with no surface and no hydrogen of their own. A learned potential cooled each from a melt, at 10 K/ps from 1,900 to 700 K, at no pressure. 1 more of this film's cells was dropped for beginning to crystallise. r²SCAN relaxed the cells to zero pressure, though a cube keeps a shear stress of about 1 GPa, and aged them: it put a vacancy (neutral, and +2) or a proton at each O, or a hydride beside each metal atom, relaxed, undid that and relaxed again, and kept any form that was over 0.04 eV lower with no O–O or metal–metal bond. A wider search can still find lower ones. A sputtered or ALD film isn't made so, and its structure may differ.", "known_errors": "An initial-state shift can have the wrong sign beside a defect: in our first 450 or so defects, r²SCAN's hole added 0.4 to 1.0 eV at a hydroxyl, and took 0.3 to 1.0 eV from a metal with trapped electrons, 0.2 ± 0.1 from a hydride's metal and 0.1 ± 0.2 from an O beside a vacancy. Beside a charged defect that was alone, with no free carriers, the shifts would be roughly 0.2 eV higher for each positive charge and lower for each negative one, which can be 100% of them, and that isn't added. The few drawn atoms leave the zero of the shifts with a hole unsure by about 0.04 eV, or 8% of a shift of 0.5 eV. In five defects' cells, a cutoff of 600 eV or four k-points moved r²SCAN's shifts by at most 0.01 eV, or 2% of their mean size. Between gases, such shifts were within about 5% of those of PySCF with all electrons, though each metal had only two or three gases. No larger cell was tried, and no second code has repeated a film.", "lab_check": "Against hydroxyls' measured O 1s shifts in eight crystalline hydroxides and oxyhydroxides, r²SCAN's were 14% (0.16 eV) off on average, mostly too small, which passes our bar of 25%. LAK's and HSE06's were 12% off. In amorphous InGaZnO₄, ZnGa₂O₄ and ZnAl₂O₄, seven separations of O 1s from a metal's line, less the same in that metal's own oxide, were 92% (0.23 eV) off in r²SCAN, which misses that bar, though the sources themselves scatter by 0.1 to 0.3 eV. The shifts of metal–metal bonds in GaSe and InSe had the right sign and were 33% too small, but are too few for a test. No shift at a vacancy or a hydride was checked.", "series": "XPS shifts: added H atoms in amorphous In–Ga–Zn oxide (In:Ga:Zn = 4:1:1)", "cell": {"name": "cell 1, site 140", "atoms_with_no_defect": "In48 Ga12 Zn12 O102", "side_Å": 13.16, "film's_density_g/cm³": 6.37}, "charge": "−1", "hydrogen_is": "H on metal", "atoms_within_4_Å_of_the_defect_or_described_below,_by_their_numbers_in_this_cell,_xyz_in_Å": "H 174: 0.00 0.00 0.00; In 9: 0.96 -1.56 0.05; Zn 71: -1.03 1.79 0.44; O 131: -2.28 0.96 -0.72; O 125: 0.10 1.62 2.02; In 28: 1.86 1.62 0.87; O 114: -0.52 -2.22 -1.35; O 111: 2.65 -0.26 0.02; O 159: 0.59 2.53 -0.64; Zn 61: -0.56 -0.09 2.71; O 91: 0.53 -1.79 2.12; O 137: -2.20 -0.78 1.92; In 15: -1.99 -0.68 -2.20; O 140: 1.47 0.27 -2.73; Ga 51: 1.02 2.07 -2.42; In 11: -3.66 -0.18 0.55; Zn 66: -1.98 -3.17 -0.32; O 145: -3.29 -1.80 -0.83; O 152: 2.99 0.74 2.43; In 5: 3.45 0.09 -1.92; O 127: 2.17 -3.30 0.34", "about_this_form": ["This form came from a search for H on metal, which usually isn't the lowest at this charge: in r²SCAN a hydroxyl beside a metal–metal bond is often lower."], "atoms": [{"line": "O 1s of atom 152", "is": "the most changed O within 4 Å", "neighbours_(and_how_many_O_each_metal_has)": "Ga at 1.80 Å (4 O), Ga at 1.92 Å (5 O), In at 2.11 Å (5 O)", "from_the_defect_Å": 3.92, "in_the_perfect_film": "Ga at 1.83 Å (4 O), Ga at 1.98 Å (4 O), In at 2.16 Å (5 O), Zn at 2.39 Å (4 O)", "moved_from_there_Å": 0.27, "initial-state_shift_in_r²SCAN_eV": -0.29, "of_which_the_change_from_the_perfect_film_eV": -0.51, "shift_with_the_hole_eV": {"r²SCAN": 0.05, "LAK": 0.07, "HSE06": 0.04}}, {"line": "In 3d of atom 9", "is": "the nearest metal to an H on metal", "neighbours": "O at 2.13, 2.13, 2.14 and 2.14 Å; H at 1.83 Å; nearest metal Zn at 3.16 Å", "from_the_defect_Å": 1.83, "in_the_perfect_film": "O at 2.03, 2.05, 2.08 and 2.08 Å; nearest metal Zn at 3.25 Å", "moved_from_there_Å": 0.3, "initial-state_shift_in_r²SCAN_eV": 0.15, "of_which_the_change_from_the_perfect_film_eV": -0.24, "shift_with_the_hole_eV": {"r²SCAN": -0.06, "LAK": -0.06, "HSE06": -0.05}}], "other_atoms_within_4_Å": {"columns": "the atom (and its neighbours), its distance from the defect in Å, its initial-state shift in r²SCAN, and the change in that from the perfect film, in eV", "rows": ["Zn 71 (4 O and 1 H, was 4 O) 2.11 0.43 0.03", "O 131 (In3Zn) 2.58 0.56 -0.10", "O 125 (In2Zn2) 2.59 0.12 -0.01", "In 28 (5 O) 2.62 0.05 0.07", "O 114 (In3Zn) 2.65 0.55 -0.36", "O 111 (In3Ga, was In3) 2.66 0.17 0.02", "O 159 (In2GaZn) 2.68 0.43 0.04", "Zn 61 (4 O) 2.77 -0.23 0.04", "O 91 (InZn3) 2.83 0.19 -0.25", "O 137 (In2Zn) 3.02 -0.32 0.00", "In 15 (6 O) 3.05 0.55 -0.04", "O 140 (InGa2) 3.12 0.35 0.20", "Ga 51 (5 O) 3.35 0.23 0.12", "In 11 (6 O) 3.70 -0.09 -0.01", "Zn 66 (4 O) 3.76 0.21 -0.01", "O 145 (In3Zn) 3.84 0.07 -0.04", "In 5 (6 O) 3.95 0.27 0.09", "O 127 (In2Zn) 3.97 0.05 0.02"]}, "initial-state_shifts_in_r²SCAN_of_the_cell's_102_O": {"mean_change_from_the_perfect_film_of_the_11_within_4_Å_eV": -0.09, "greatest_eV": {"here": 0.71, "at_the_same_sites_in_the_perfect_film": 0.9}, "number_over_+0.8_eV": {"here": 0, "at_the_same_sites_in_the_perfect_film": 1}}, "rough_addition_to_the_shifts_beside_the_defect_if_it_were_alone,_with_no_background_or_free_carriers,_as_a_point_charge_in_the_film's_calculated_static_permittivity_eV": -0.18, "mean_seconds_for_one_hole_on_16_vCPUs,_with_the_last_two_starting_from_r²SCAN's_orbitals": {"the start in PBEsol": 241, "r²SCAN": 367, "LAK": 417, "HSE06": 3190}, "run_times": ["r²SCAN ground state, with core levels and field gradients, in VASP, 2 runs (174 to 175 atoms): 455 to 475 s each on 16 vCPUs (AMD EPYC, Intel Xeon).", "single points with a core hole in r²SCAN, then LAK, then HSE06, in VASP, 2 runs (175 atoms): 4,194 to 4,238 s each on 16 vCPUs (AMD EPYC).", "LAK ground state, with core levels and field gradients, in VASP (175 atoms): 1,071 s on 16 vCPUs (Intel Xeon).", "HSE06 ground state, with core levels and field gradients, in VASP (175 atoms): 2,776 s on 16 vCPUs (Intel Xeon)."]}